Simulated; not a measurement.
{"step": "SiH3Cl* → SiH3* + Cl*", "face": "TiSi(210)", "about": "Part of a network of reactions for the thermal atomic layer deposition of TiSi on itself. The slab was cut from the crystal at rev-vdW-DF2's lattice (a = 6.520, b = 3.632, c = 4.994 Å), and is 8.2 Å thick, with its lowest 56% of atoms held and Si outermost. In rev-vdW-DF2 it had the lowest surface energy of 38 endings of 9 low-index faces that aren't polar, each in its smallest cell, at chemical potentials midway between those of the film's equilibria with its two neighbouring solids. In rev-vdW-DF2's tests of this slab with Cl, CO and an adatom, a finer k-mesh than the energies' moved an energy of adsorption by up to 0.005 eV (0.3%), a wider cell (where the site was the same) by 0.006 eV (0.4%), and more held layers by 0.03 eV (1.6%), where the percentages are of those energies' mean size.", "method": "Plane-wave PAW DFT in our DFT code. rev-vdW-DF2 made the structures and vibrations, from starts that learned potentials proposed, and r²SCAN+rVV10, optB88-vdW and RPBE are single points on those structures. optB88-vdW is close kin to rev-vdW-DF2, so their agreement shows little, and RPBE has no dispersion, so it binds large fragments too weakly. A star marks what is adsorbed. Each fragment is alone in its cell on a clean face, where a film that grows is crowded and rough. Energies are electronic, with no zero-point energy unless they say so. The slab is Ti32Si32, with its lowest 36 atoms held, in a cell of 0.97 nm² by 25 Å, with a dipole correction. Its k-mesh is 2×2 shifted for structures and 3×3 shifted for energies, which are extrapolated from a Gaussian smearing of 0.2 eV. Each energy had a search for lower electronic states. rev-vdW-DF2's also tested for a magnet, and the other methods have spin only where it found one. Wavenumbers are with the slab held still, so by the reduced mass the stretch of a bond to one of its atoms is too low, by up to about half where that atom is much the lighter. Reactants and products are each at their lowest found, and apart, from runs that aren't among those timed here. For a metal complex that any cycle doses, a whole silane, H2, O2, O3 and N2O, that is only among the forms in which it lands from the gas. Free molecules and solids were relaxed in rev-vdW-DF2 too, in cells and meshes of their own, and each method has one cutoff for them and the slab. Atoms count as bonded within 1.22 times the sum of their covalent radii plus 0.1 Å, and hollows of different stacking aren't told apart.", "search": "The learned potential PET-MAD began 18 scans and 40 guesses with the bonds half made, and refined the lowest, which it also tried at 24 other places. Another learned potential climbed from 32 copies of the lowest tops. DFT tried 2 of the lowest paths, and a lower one may exist. Moves between sites and conformers are taken to be faster than the step. One calculator jumped between all these structures, which is the likely cause of any warning on its trajectory's energy.", "known_errors": ["Against 15 barriers of small molecules on Ru, Rh, Ir and NiAl, derived from measurements (three are those of functionals that match molecular beams, one of them RPBE), the mean absolute error was 0.41 eV (46% of the mean size) in rev-vdW-DF2, 0.50 (55%) in r²SCAN+rVV10, 0.35 (39%) in optB88-vdW and 0.16 (18%) in RPBE. On average rev-vdW-DF2 put the 7 from the gas 0.56 eV (77%) too low, the 5 splittings on the surface 0.29 eV (31%) too low and the 3 recombinations 0.28 eV (22%) too high. In rev-vdW-DF2, 29 differences between them of over 0.2 eV (0.87 on average) were 58% off, and 86% had the right sign. So rev-vdW-DF2 missed our pass mark (0.2 eV and 25%, with differences under 50% off and 85% right in sign). RPBE met it. Trends between faces are barely tested. No measured case had a halogen, a precursor or a large ligand, or was on Mo or a silicide.", "A random 162 steps were searched again on PET-MAD alone, about three times as hard and from another seed. In rev-vdW-DF2 its top was over 0.1 eV lower (about 14% of a typical barrier) in 24, and that much higher in 11. Only 10 of the lower ones were converged saddles that lead to the products, and those were at most 0.5 eV lower.", "As a test of the program alone, VASP made r²SCAN+rVV10 single points on the same structures for 1099 steps of smaller fragments without spin. Its barriers differed from our DFT code's by a mean 0.004 eV (0.6% of their mean size), and by at most 0.03."], "outcome": "The top is a saddle that was converged on DFT's forces, with a negative curvature along its mode. DFT relaxations from its two sides gave the structures before and after it. Those could stop at 0.05 eV/Å, so either may be a shelf and no true minimum.", "top_above_the_reactants_eV": {"rev-vdW-DF2": 0.05, "r²SCAN+rVV10": 0.06, "optB88-vdW": 0.04, "RPBE": 0.07, "range": "0.03 eV, of values near zero (0.02 eV without RPBE)"}, "top_above_the_free_molecule_eV": {"rev-vdW-DF2": -1.4, "r²SCAN+rVV10": -1.41, "optB88-vdW": -1.3, "RPBE": -0.45, "range": "0.96 eV, 84% of their mean size (0.11 eV without RPBE)", "signs": "agree"}, "reaction_energy_eV": {"rev-vdW-DF2": -0.21, "r²SCAN+rVV10": -0.24, "optB88-vdW": -0.27, "RPBE": -0.29, "range": "0.08 eV, 32% of their mean size (0.06 eV without RPBE)", "signs": "agree"}, "rates": {"about": "By transition-state theory, at kT/h over the highest in free energy of the top and the two sides, with no tunnelling, diffusion or count of equivalent paths. Where two fragments meet, a constant is per site, and is to be multiplied by both coverages. The adsorbate's atoms vibrate harmonically on a rigid slab, with imaginary modes and those under 50 cm⁻¹ raised to that, which understates the entropy of what is loosely bound.", "°C": [200, 300, 400], "forward": {"rev-vdW-DF2_zero_point_change_to_the_top_eV": -0.02, "rev-vdW-DF2_prefactor_over_the_top_at_300_°C_per_s": "4.4e+12", "log10_rate_constant_per_s": {"rev-vdW-DF2": [12.3, 12.4, 12.4], "r²SCAN+rVV10": [12.2, 12.3, 12.4], "optB88-vdW": [12.4, 12.5, 12.5], "RPBE": [12.1, 12.2, 12.3], "range": [0.3, 0.3, 0.2], "range_without_RPBE": [0.2, 0.2, 0.1]}}, "backward": {"rev-vdW-DF2_zero_point_change_to_the_top_eV": 0.0, "rev-vdW-DF2_prefactor_over_the_top_at_300_°C_per_s": "1.6e+12", "log10_rate_constant_per_s": {"rev-vdW-DF2": [9.4, 9.9, 10.3], "r²SCAN+rVV10": [9.1, 9.6, 10.0], "optB88-vdW": [8.9, 9.5, 9.9], "RPBE": [8.5, 9.1, 9.6], "range": [0.9, 0.8, 0.7], "range_without_RPBE": [0.5, 0.4, 0.4]}}, "from_the_gas": {"about": "Of an ideal gas that is trapped at every collision, and then either leaves or takes this step, on 15 sites a nm².", "collisions_per_site_and_s_at_10_Pa": [9900.0, 9000.0, 8300.0], "log10_chance_per_collision": {"rev-vdW-DF2": [0.0, 0.0, 0.0], "r²SCAN+rVV10": [0.0, 0.0, 0.0], "optB88-vdW": [0.0, 0.0, 0.0], "RPBE": [-0.2, -0.7, -1.1], "range": [0.2, 0.7, 1.1], "range_without_RPBE": [0.0, 0.0, 0.0]}}}, "in_rev-vdW-DF2": {"apart": {"SiH3Cl*": "Si to 1 Si and 2 Ti; H to 1 Ti (×2); Cl to 1 Ti", "Cl*": "Cl to 1 Ti", "SiH3*": "Si to 1 Si and 2 Ti; H to 1 Ti (×2)"}, "along_the_path": {"before": {"eV_against_the_top_on_the_structures_mesh": -0.05, "parting_Si1–Cl5_Å": 2.29, "bonded": "Si to 1 Si and 2 Ti; H to 1 Ti (×2); Cl to 1 Ti"}, "top": {"eV_against_the_top_on_the_structures_mesh": 0.0, "parting_Si1–Cl5_Å": 2.67, "bonded": "Si to 1 Si and 2 Ti; H to 1 Ti (×2); Cl to 1 Ti"}, "after": {"eV_against_the_top_on_the_structures_mesh": -0.22, "parting_Si1–Cl5_Å": 3.9, "bonded": "Si to 1 Si and 2 Ti; H to 1 Ti (×2); Cl to 1 Ti"}}, "at_the_top": {"bonds_to_the_slab_Å": {"Si1–Ti(s)": [2.52, 2.64], "Si1–Si(s)": [2.53], "H2–Ti(s)": [1.83], "H4–Ti(s)": [1.93], "Cl5–Ti(s)": [2.44]}, "own_bonds_Å": {"Si1–H2": 1.63, "Si1–H3": 1.49, "Si1–H4": 1.62, "Si1–Cl5": 2.67}, "bader_charge_e": -0.83, "bader_charges_e": {"Si1": 1.63, "H2": -0.59, "H3": -0.61, "H4": -0.62, "Cl5": -0.65}, "work_function_eV": {"clean": 4.59, "with_it": 4.82}, "d_band_centre_of_the_bonded_atoms_when_clean_eV": 1.03, "largest_move_of_a_slab_atom_Å": 0.27, "wavenumbers_cm-1": "119i 94 126 204 215 299 491 527 571 697 1218 1345 1421 1452 2170", "structure_Å": "Si1 0.00 0.00 1.42; H2 0.31 1.54 0.97; H3 0.51 0.08 2.82; H4 -0.78 -1.42 1.48; Cl5 -2.21 1.37 2.05; Ti(s) 0.32 1.12 -0.81; Ti(s) -0.32 -1.96 -0.32; Si(s) 1.93 -0.80 -0.01; Ti(s) -2.58 2.37 -0.14"}}, "run_times": ["a search for a fragment's poses with the learned potential PET-MAD (69 atoms): 235 s on 16 vCPUs (AMD EPYC).", "a search for a step's saddles with the learned potential PET-MAD (69 atoms): 451 s on 16 vCPUs (Intel Xeon).", "rev-vdW-DF2 search for a saddle and its ends in our DFT code, with the learned potential PET-MAD choosing the steps (69 atoms): 217 s on 16 vCPUs (AMD EPYC).", "rev-vdW-DF2 relaxation of a slab in our DFT code (64 atoms): 52 s on 16 vCPUs (Intel Xeon).", "rev-vdW-DF2 single point on a slab in our DFT code, with a search for lower electronic states, 3 runs (64 to 69 atoms): 60 to 227 s each on 16 vCPUs (AMD EPYC, Intel Xeon).", "r²SCAN+rVV10 single point on a slab in our DFT code, with a search for lower electronic states, 2 runs (64 to 69 atoms): 94 to 346 s each on 16 vCPUs (AMD EPYC, Intel Xeon).", "optB88-vdW single point on a slab in our DFT code, with a search for lower electronic states, 2 runs (64 to 69 atoms): 40 to 72 s each on 16 vCPUs (Intel Xeon).", "RPBE single point on a slab in our DFT code, with a search for lower electronic states, 2 runs (64 to 69 atoms): 25 to 32 s each on 16 vCPUs (AMD EPYC, Intel Xeon).", "searches for saddles and their ends with a learned potential, and not DFT (69 atoms): 20 s on one shared H100.", "rev-vdW-DF2 force constants of an adsorbate by finite differences in our DFT code (69 atoms): 395 s on 16 vCPUs (Intel Xeon)."]}